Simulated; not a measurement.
{"formula": "Al2SiO5", "space_group": "P-1", "property": "Seebeck coefficient against doping and temperature", "of": {"carriers": "electrons"}, "method": {"name": "Boltzmann equation at a constant relaxation time, on r²SCAN's bands with spin–orbit coupling", "program": "The DFT code and BoltzTraP2 26.3.1", "known_error": "In our only tests with gaps over 1 eV in r²SCAN, on three oxides and TiCoSb, whose gaps reach 2.2 eV, it fell short of all 14 measured coefficients, typically by a third."}, "notes": ["BoltzTraP2 interpolated the bands from 304 k-points that symmetry leaves distinct, and misses further points near the edges by about 1 meV.", "Each mass is that of one parabolic band with as many electrons and the same conductivity or Seebeck coefficient.", "The values without an axis are for grains of all orientations side by side. In so low a symmetry the axes are the conductivity's principal ones, which are found anew at each doping and temperature.", "While one sign of carrier conducts, the coefficient depends on how the relaxation time changes with energy, and not on its length. The second set of values has scattering in proportion to the density of states, which in doped crystals missed measurements by more, nearly always falling short, and sometimes had the wrong sign.", "The highest power factor is sought among the dopings of 10¹⁷ to 10²¹ per cm³ that give the coefficient the carriers' own sign, and leave the Fermi level within 0.5 eV of the gap.", "Doping only moves the Fermi level in the static crystal's bands, which is crude at 10²¹ per cm³. Phonon drag and polarons are left out, and whether the crystal can be so doped or so heated isn't calculated.", "The remaining notes are on the crystal's structure and ground state.", "The gap in r²SCAN is typically 20 to 30% too narrow, by our tests."], "caution": "Some of these results are doubtful; see the notes after them.", "structure": {"cell": {"a": 5.572, "b": 7.126, "c": 7.851, "alpha": 74, "beta": 89.97, "gamma": 78.88}, "sites": [["Al", "2i", 0.042, 0.3246, 0.296], ["Al", "2i", 0.1405, 0.9004, 0.3864], ["Al", "2i", 0.3357, 0.1115, 0.083], ["Al", "2i", 0.4504, 0.7028, 0.6988], ["Si", "2i", 0.2065, 0.7037, 0.065], ["Si", "2i", 0.3106, 0.2912, 0.6684], ["O", "2i", 0.0344, 0.2911, 0.0533], ["O", "2i", 0.0711, 0.2823, 0.5547], ["O", "2i", 0.1392, 0.8785, 0.6307], ["O", "2i", 0.1669, 0.8914, 0.1524], ["O", "2i", 0.2558, 0.4983, 0.2309], ["O", "2i", 0.2555, 0.501, 0.7249], ["O", "2i", 0.3192, 0.1224, 0.3151], ["O", "2i", 0.3711, 0.1094, 0.8532], ["O", "2i", 0.4353, 0.7167, 0.9354], ["O", "2i", 0.4549, 0.7249, 0.4546]], "relaxed_in": "r²SCAN", "starting_structure": "a measured one from the Crystallography Open Database"}, "values": {"net_doping_per_cm3": [1e+18, 1e+19, 1e+20, 1e+21], "seebeck_coefficient_microvolt_per_K": {"300 K": [-381, -193, -58, null], "600 K": [-471, -277, -108, null], "900 K": [-525, -328, -148, null]}, "seebeck_coefficient_with_scattering_by_density_of_states_microvolt_per_K": {"300 K": [-332, -152, -37, null], "600 K": [-423, -231, -74, null], "900 K": [-475, -280, -107, null]}, "seebeck_coefficient_by_axis_microvolt_per_K": {"best conducting": {"300 K": [-382, -193, -58, null], "600 K": [-471, -277, -108, null], "900 K": [-525, -328, -148, null]}, "second": {"300 K": [-381, -193, -58, null], "600 K": [-471, -277, -108, null], "900 K": [-525, -328, -148, null]}, "third": {"300 K": [-381, -193, -58, null], "600 K": [-471, -276, -108, null], "900 K": [-525, -328, -148, null]}}, "conductivity_over_relaxation_time_1e18_per_ohm_m_s": {"300 K": [0.066, 0.66, 6.3, null], "600 K": [0.065, 0.65, 6.2, null], "900 K": [0.063, 0.63, 6.1, null]}, "conductivity_over_relaxation_time_by_axis_1e18_per_ohm_m_s": {"best conducting": {"300 K": [0.068, 0.67, 6.4, null], "600 K": [0.066, 0.66, 6.4, null], "900 K": [0.064, 0.64, 6.2, null]}, "second": {"300 K": [0.066, 0.66, 6.3, null], "600 K": [0.065, 0.65, 6.2, null], "900 K": [0.063, 0.63, 6.1, null]}, "third": {"300 K": [0.065, 0.65, 6.2, null], "600 K": [0.064, 0.63, 6.1, null], "900 K": [0.062, 0.62, 6.0, null]}}, "fermi_level_above_the_conduction_band_bottom_eV": {"300 K": [-0.05, 0.02, 0.18, null], "600 K": [-0.15, -0.03, 0.17, null], "900 K": [-0.28, -0.09, 0.15, null]}, "conductivity_mass_in_electron_masses": {"300 K": [0.42, 0.43, 0.45, null], "600 K": [0.43, 0.44, 0.45, null], "900 K": [0.45, 0.45, 0.46, null]}, "seebeck_mass_in_electron_masses": {"300 K": [0.42, 0.42, 0.43, null], "600 K": [0.42, 0.42, 0.43, null], "900 K": [0.42, 0.43, 0.43, null]}, "highest_power_factor_over_relaxation_time_1e10_W_per_m_K2_s": {"300 K": 2.7, "600 K": 7.5, "900 K": 14}, "doping_at_that_power_factor_per_cm3": {"300 K": 2e+19, "600 K": 7e+19, "900 K": 1e+20}, "seebeck_coefficient_at_that_power_factor_microvolt_per_K": {"300 K": -130, "600 K": -132, "900 K": -135}, "gap_of_these_bands_eV": 6.63}, "ground_state": {"method": "r²SCAN", "program": "dft", "energy_above_hull_meV_per_atom": 0, "magnetic_order": "none"}, "notes_on_the_results": {"notes": ["The bands have a gap of 6.63 eV, against a gap of 6.63 eV without spin–orbit coupling.", "Within 0.3 eV of their bottom, the conduction bands have minima at Γ (one valley).", "A null Seebeck coefficient at one doping is where the Fermi level would lie over 0.5 eV beyond the gap, which wasn't calculated."]}, "run_times": {"this_property": ["r²SCAN+SOC single point with band energies, 3 runs (32 atoms, 36 k-points): from 2.9 min (bands at 62 k-points) to 5.8 min (bands at 207 k-points) on 16 vCPUs (AMD EPYC), summing to 13 min.", "BoltzTraP2, band interpolation and Boltzmann transport (32 atoms, 15 bands, 304 irreducible k-points): 11 s on 4 vCPUs (AMD EPYC).", "BoltzTraP2, band interpolation and search for valleys (32 atoms, 15 bands, 304 irreducible k-points): 5 s on 4 vCPUs (AMD EPYC).", "Together these used 3.5 vCPU-hours."]}}